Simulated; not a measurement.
{"formula": "K2Ac2IrO7", "space_group": "R-3c", "property": "band gap", "method": {"name": "HSE06, without phonons or spin–orbit coupling", "program": "dft", "known_error": "In our one test on a magnet of a 4d or 5d metal HSE06's gap was about 2 eV wider than the measured one, and in 44 magnetic insulators of 3d metals it missed by 0.7 eV on average."}, "notes": ["Whether the gap is direct is judged in the zone of the magnetic cell, which is twice as large as the crystal's primitive cell and folds its bands.", "Spin–orbit coupling, which is left out, may change this gap.", "The remaining notes are on the crystal's structure and ground state.", "The magnetic orders were compared without spin–orbit coupling, which is strong on Ir, and can change which is lowest.", "r²SCAN can choose the wrong magnetic order, or give one to a crystal that really has none."], "caution": "The crystal's structure or ground state is in some doubt; see the notes after the results.", "structure": {"cell": {"a": 5.761, "c": 39.7}, "sites": [["K", "12c", 0, 0, 0.0867], ["Ac", "12c", 0, 0, 0.1916], ["Ir", "6b", 0, 0, 0], ["O", "6a", 0, 0, 0.25], ["O", "36f", 0.0159, 0.466, 0.194]], "relaxed_in": "r²SCAN", "starting_structure": "a guess, made by putting other elements into another crystal's structure, and relaxing or resizing it with learned potentials"}, "values": {"band_gap_eV": 1.94, "gap_type": "direct", "least_direct_gap_eV": 1.94, "band_gap_with_spin_orbit_eV": null}, "ground_state": {"method": "r²SCAN", "program": "dft", "energy_above_hull_meV_per_atom": 0, "band_gap_eV": 0.88, "band_gap_with_spin_orbit_eV": 0.69, "magnetic_order": "antiferromagnetic"}, "notes_on_the_results": {"notes": ["HSE06 with spin–orbit coupling isn't set up here for magnets. The change that the coupling makes in r²SCAN would leave a gap of 1.75 eV, but what it does to this partly filled shell there needn't hold in HSE06.", "The remaining notes are on the crystal's structure and ground state.", "The ground state's band edges weren't searched for again with spin–orbit coupling, so its gap with that may be too wide."]}, "run_times": {"this_property": ["HSE06 single point with band energies (48 atoms, 9 k-points, bands at 3 k-points, spin-polarised): 2.1 min on 32 vCPUs (Intel Xeon)."]}}